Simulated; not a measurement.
{"formula": "Cs2Hg6S7", "space_group": "P4_2nm", "property": "the gap's shift by zero-point motion and by warming, and its slope", "method": {"name": "the gap with temperature, starting from the crystal as relaxed in r²SCAN+rVV10", "program": "VASP 6.6.1; our DFT code; the learned potential PET-OMAD; the learned potential PET-MAD; the learned potential PET-OMat", "settings": {"functional": "r2SCAN"}, "run_in": "r²SCAN", "in_general": "Second-order perturbation theory (Allen, Heine and Cardona, non-adiabatic) shifts the ground state's band edges by PBEsol's or r²SCAN's harmonic phonons, corrected for long polar waves. Thermal expansion comes from a learned potential, which relaxes the crystal itself, and its effect from the ground state's method. Anharmonicity, spin–orbit coupling and excitons are omitted. PBE's zero-point shifts mostly lie within 25% of measured ones (Miglio and others, 2020), and slopes are usually too gentle. A run that names no functional takes r²SCAN where the tool allows that for the crystal, and otherwise PBEsol. In our tests on 15 crystals, r²SCAN's zero-point shifts were 40% over measured ones at the median. PBEsol's shifts are ABINIT's or Quantum ESPRESSO 7.5's, with our own pseudopotentials. r²SCAN's are VASP's, from displaced supercells. Our scripts join the sums and work out α, the expansion, supercells' force constants and, outside ABINIT, the longest waves.", "caveats": ["Its expansion is a learned potential's. Such potentials' expansions are typically 10 to 20% off measurement, and they often err on which axis expands more."]}, "values": {"zero-point_shift_of_the_gap_with_r²SCAN's_phonons_in_meV": null, "shift_of_the_gap_at_300_K_from_the_static_crystal's_with_r²SCAN's_phonons_in_meV": null, "change_of_the_gap_with_temperature_near_300_K_with_r²SCAN's_phonons_in_meV/K": null, "change_of_the_gap_with_temperature_near_300_K_at_a_fixed_lattice_with_r²SCAN's_phonons_in_meV/K": -0.084, "zero-point_shift_of_the_gap_at_a_fixed_lattice_with_r²SCAN's_phonons_in_meV": -96, "shift_of_the_gap_at_300_K_at_a_fixed_lattice_with_r²SCAN's_phonons_in_meV": -97, "band_gap_at_300_K_with_r²SCAN's_phonons_in_eV": null, "Fröhlich_coupling_α_of_the_more_strongly_coupled_carrier_with_r²SCAN's_phonons": 3.1}, "structure": {"cell": {"a": 14.006, "c": 4.173}, "sites": [["Cs", "4c", 0.1694, 0.1694, 0], ["Hg", "4c", 0.4014, 0.4014, 0.1083], ["Hg", "8d", 0.0749, 0.652, 0.0085], ["S", "2a", 0, 0, 0.284], ["S", "4c", 0.3163, 0.3163, 0.5061], ["S", "8d", 0.0205, 0.3062, 0.5077]], "relaxed_in": "r²SCAN+rVV10", "starting_structure": "a measured one from the Crystallography Open Database"}, "notes_on_the_results": {"notes": ["The gap with temperature, by the non-adiabatic theory of Allen, Heine and Cardona in VASP, with r²SCAN's electrons and harmonic phonons in the ground state's own cell. Between the ground state's band edges this calculation has a gap of 1.00 eV.", "At a fixed lattice, zero-point motion moves the valence edge (at Γ) by +60 meV and the conduction edge (at Γ) by −37, and so the gap by −96. At 300 K these are +63, −34 and −97 meV.", "For comparison, the long-range field of polar phonons alone would bind a hole by 61 meV (α = 3.1, with ⟨√m⟩² = 1.4 electron masses), and an electron by 22 meV (α = 1.1, with ⟨√m⟩² = 0.19 electron masses). That is Fröhlich's αħω, with ε∞ = 6.6, ε₀ = 16.8 and a mean polar phonon of 21 meV. The Born charges and ε∞ are by perturbation theory in our DFT code, with r²SCAN.", "The phonons' mean energy is 17 meV. The atoms' root mean square displacements along one axis at 0 and 300 K are, in pm: S 5.6 and 13.4; Cs 5.0 and 15.6; Hg 4.5 and 16.2.", "The thermal expansion is by the quasi-harmonic approximation to first order, in the learned potential PET-OMAD, on a structure that the potential relaxed and DFT didn't. Put on the ground state's own cell, it changes the volume by +0.54% at 0 K and +2.09% at 300 K, by which temperature it has changed a by +0.77% and c by +0.54%. In r²SCAN+rVV10 that moves the gap by −10 and −44 meV, with a slope of −0.135 meV/K near 300 K. Such potentials' expansions are typically 10 to 20% off measurement, and they often err on which axis expands more. A check by a second learned potential gave no usable result.", "At a fixed lattice, the gap changes by −0.084 meV/K near 300 K. With the expansion's −10 and −44 meV, its shifts at 0 and 300 K would be −106 and −141 meV, with a slope of −0.219 meV/K, but those totals count as no value.", "The phonons were calculated in one supercell, of 90 atoms and with one wave vector for its electrons, and interpolated to a mesh of 6×6×18, with a correction for longer polar waves. Halving that mesh moves the shifts at 0 and 300 K by 26 and 16 meV, and the slope by 0.06 meV/K, so they are rough. The sum's broadening, of 20 meV, makes the polar phonons' part of the slope a tenth or two too steep. The interpolation has the atoms' dipoles but not their quadrupoles, which overstates the piezoelectric coupling to sound, and can steepen the gap's fall by a few hundredths of a meV/K. Spin–orbit coupling is left out, which with Hg can change an edge and its shift."]}, "run_times": {"this_calculation": ["Our DFT code, r²SCAN single point (30 atoms, 32 k-points): 25 s on 4 vCPUs (AMD EPYC).", "Our DFT code, r²SCAN DFPT permittivity and Born charges with their ground state (30 atoms, 32 k-points, 108-point k-mesh for the density and further k-points of its own for the field's response): 16 min on 16 vCPUs (Intel Xeon).", "The learned potential PET-OMAD, relaxation, and quasi-harmonic phonons in supercells (30-atom unit cell): 5.7 min on 4 vCPUs (AMD EPYC).", "Our DFT code, r²SCAN+rVV10 single point, 4 runs (30 atoms, 81 k-points): 32 to 61 s each on 16 vCPUs, summing to 2.8 min.", "Our DFT code, r²SCAN+rVV10 single point with band energies, 4 runs (30 atoms, 32 k-points, bands at 18 k-points): 33 to 63 s each on 16 vCPUs, summing to 2.8 min.", "The learned potential PET-MAD, relaxation, and quasi-harmonic phonons in supercells (30-atom unit cell): 7.5 min on 4 vCPUs (AMD EPYC).", "The learned potential PET-OMat, relaxation, and quasi-harmonic phonons in supercells (30-atom unit cell): 5.2 min on 4 vCPUs (AMD EPYC)."]}}